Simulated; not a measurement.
{"formula": "HfTi3P2", "space_group": "I4mm", "property": "relaxed structure and formation energy", "method": {"name": "r²SCAN", "program": "dft", "known_error": "On compounds other than oxides and halides in our tests, it missed measured formation enthalpies by 0.06 eV per atom and volumes by 1.6% on average. Its competing phases and elements may have used any of our builds. Put on one zero, their energies agreed within 0.13 meV per atom in nine of ten, but about one magnetic run in fifty ended in another state."}, "notes": ["A learned potential took the relaxation's first steps, and DFT finished it. No distortion of lower symmetry was looked for, except any that an order of spins or orbitals brings, so the crystal may be unstable against one.", "The values with spin–orbit coupling rest on a further run, with no atom moved. All the others leave it out.", "The hull is built from a list of measured and predicted phases of these elements, in the same method. Most of those were relaxed by a learned potential and then loosely by DFT, which in a few left the potential's cell as it was.", "In our tests the cohesive energies of 22 transition metals missed by 0.4 eV per atom on average, and a compound carries its elements' errors in proportion.", "The states at the Fermi level are averaged over about 0.1 eV.", "A label such as Ti1 counts that element's sites, in the structure's order.", "The formation energy is relative to hcp Hf, ω-Ti (lower in r²SCAN than its usual form) and black P (measured enthalpies usually start from red P or else from white P, which lies higher).", "Our list of phases has no other structure of this formula, so none was compared."], "values": {"formation_energy_eV_per_atom": -1.16, "energy_above_hull_meV_per_atom": 30, "cohesive_energy_eV_per_atom": 5.69, "band_gap_eV": 0.0, "states_at_fermi_level_per_eV_per_atom": 0.47, "unenhanced_sommerfeld_coefficient_mJ_per_K2_per_mol_of_atoms": 1.1, "density_g_per_cm3": 6.91, "volume_Å3_per_atom": 15.39, "magnetic_order": "none", "formation_energy_with_spin_orbit_eV_per_atom": -1.16, "band_gap_with_spin_orbit_eV": 0.0, "states_at_fermi_level_with_spin_orbit_per_eV_per_atom": 0.47, "dimensions_of_bonding": 3, "is_polar": true, "nearest_neighbours_Å": {"Ti–Ti": 2.56, "Ti–P": 2.59, "Hf–P": 2.62}, "neighbours": {"Hf": "5 P (1 at 2.62 and 4 at 2.65 Å), 8 Ti (4 at 3.15 and 4 at 3.24 Å) and 4 Hf at 3.62 Å", "Ti1": "5 P (4 at 2.64 and 1 at 2.66 Å), 4 Ti at 3.07 Å and 4 Hf at 3.24 Å", "Ti2": "6 Ti (4 at 2.56 and 2 at 3.07 Å), 4 P (2 at 2.59 and 2 at 2.62 Å) and 2 Hf at 3.15 Å", "P1": "5 Ti (4 at 2.62 and 1 at 2.66 Å) and 4 Hf at 2.65 Å", "P2": "8 Ti (4 at 2.59 and 4 at 2.64 Å) and 1 Hf at 2.62 Å"}, "lowest_mixture_of_other_formulas": [{"formula": "Ti2P", "space_group": "Pnma", "share_of_atoms": 0.5, "formation_energy_eV_per_atom": -1.165, "structure_is_from": "OQMD"}, {"formula": "HfTiP", "space_group": "Pnma", "share_of_atoms": 0.5, "formation_energy_eV_per_atom": -1.214, "structure_is_from": "OQMD"}], "energy_above_that_mixture_meV_per_atom": 30}, "structure": {"cell": {"a": 3.622, "c": 14.073}, "sites": [["Hf", "2a", 0, 0, 0], ["Ti", "2a", 0, 0, 0.3591], ["Ti", "4b", 0, 0.5, 0.183], ["P", "2a", 0, 0, 0.5485], ["P", "2a", 0, 0, 0.8141]], "relaxed_in": "r²SCAN", "before_relaxation": {"source": "a calculated one, made by putting other elements into a structure from the Materials Project or the Crystallography Open Database and relaxing it with the learned potential PET-OMat", "space_group": "I4mm", "cell": {"a": 3.626, "c": 14.148}, "sites": [["Hf", "2a", 0, 0, 0], ["Ti", "2a", 0, 0, 0.3612], ["Ti", "4b", 0, 0.5, 0.1835], ["P", "2a", 0, 0, 0.5493], ["P", "2a", 0, 0, 0.8149]]}}, "notes_on_the_results": {"notes": ["Through its 5 P, Hf shares edges with 4 Hf and 8 Ti, and corners with 4 Hf (Hf–P–Hf 150°) and 12 Ti. Through its 5 P, Ti1 shares edges with 4 Hf and 8 Ti, and corners with 16 Ti (Ti–P–Ti 131 to 152°). Through its 4 P, Ti2 shares edges with 2 Hf and 8 Ti, and corners with 6 Hf and 6 Ti (Ti–P–Ti 131 to 136°).", "No lower state came from starting with parallel or opposed spins."]}, "run_times": {"relaxation_and_ground_state": ["The learned potential PET-MAD, first guess at the structure, which DFT may not use (6 atoms): 17 s on 4 vCPUs (AMD EPYC).", "r²SCAN single point, 12 runs: from 8 s (6 atoms, 400 k-points, light settings) to 33 s (12 atoms, 200 k-points, spin-polarised, light settings) on 4 vCPUs (AMD EPYC), summing to 3.5 min.", "r²SCAN single point (12 atoms, 288 k-points, spin-polarised, light settings): 32 s on 16 vCPUs (AMD EPYC).", "r²SCAN relaxation (6 atoms, 400 k-points, 5 steps): 17 s on 4 vCPUs (AMD EPYC).", "r²SCAN single point with band energies (6 atoms, 512 k-points, bands at 223 k-points): 24 s on 4 vCPUs (AMD EPYC).", "r²SCAN single point with density of states (6 atoms, 243 k-points, 1,944-point k-mesh for the density of states): 18 s on 4 vCPUs (AMD EPYC).", "r²SCAN+SOC single point with density of states (6 atoms, 243 k-points, 1,944-point k-mesh for the density of states): 16 s on 16 vCPUs (AMD EPYC).", "Together these used 32 vCPU-minutes."]}}